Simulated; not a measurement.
{"formula": "Na2MgGeO4", "space_group": "Pc", "property": "lattice thermal conductivity", "of": {"temperature_K": 300}, "method": {"name": "the phonons' Boltzmann equation with three-phonon, four-phonon and isotope scattering, and wave-like tunnelling between branches, on forces from r²SCAN", "program": "The DFT code, phono3py 4.13 and FourPhonon 1.3, with our own scripts for the force constants", "known_error": "In our test of r²SCAN near 300 K on 44 crystals that are bonded in three dimensions, it lay typically 13% above single crystals' measured values and 50% above polycrystals', and one in ten was off by a factor of 2."}, "notes": ["The crystal is taken as perfectly ordered, and any mixing of its elements on one kind of site, as in a solid solution, would usually lower the conductivity, and greatly if their masses differ widely.", "The conductivity is a mean over directions, for the perfect lattice as it is at 0 K, whether or not that survives to this temperature.", "The force constants were fitted to the forces in 142 randomly displaced supercells, with Born charges found by perturbation theory with r²SCAN.", "The strongest bonds set the cubic forces' share, which says little of a loosely held atom.", "The carriers' medians are weighted by the heat that each mode carries, and that of the free path needn't be the product of the other two. These medians follow whichever modes still carry the heat, so more scattering can raise them.", "Branches are counted from the lowest at each wavevector.", "The phonons' mesh has 405 wavevectors, and a listed mode's share of the heat is that of all its equivalent wavevectors together. The modes nearest Γ also stand for the longer waves that the mesh misses, so their shares, and those of the lowest frequencies, depend on the mesh.", "Tunnelling between branches is in the conductivity, and is left out of the shares of the heat and of the medians.", "An element's sites are numbered in the order in which the structure lists them.", "Wavevectors q are in the reciprocal axes of the conventional cell.", "The remaining notes are on the crystal's structure and ground state.", "The gap in r²SCAN is typically 20 to 30% too narrow, by our tests."], "values": {"conductivity_W_per_m_K": 7.5, "conductivity_by_axis_W_per_m_K": {"a": 7.1, "b": 6.2, "c": 8.3}, "principal_conductivities_W_per_m_K": [6.2, 7.1, 9.0], "isotopically_pure_conductivity_W_per_m_K": 7.5, "conductivity_in_100_nm_grains_W_per_m_K": 4.8, "conductivity_by_axis_within_one_100_nm_grain_W_per_m_K": {"a": 4.7, "b": 3.9, "c": 5.4}, "frequency_below_which_heat_is_carried_in_100_nm_grains_cm-1": {"50%": 77, "90%": 189}, "percent_of_heat_by_the_lowest_three_branches_in_100_nm_grains": 65, "lattice_thermal_diffusivity_mm2_per_s": 3.1, "isochoric_heat_capacity_MJ_per_m3_K": 2.38, "heat_carriers": {"median_free_path_nm": 54, "median_speed_km_per_s": 3.2, "median_lifetime_ps": 14, "percent_of_heat_capacity_that_carries_half_the_heat": 0.83}, "frequency_below_which_heat_is_carried_cm-1": {"50%": 62, "90%": 152}, "percent_of_heat_by_frequency_cm-1": {"0 to 25": 7, "25 to 50": 30, "50 to 75": 29, "75 to 100": 12, "100 to 125": 8, "125 to 150": 4, "150 to 175": 3, "175 to 200": 2, "200 to 225": 2, "over 225": 4}, "percent_of_heat_by_branch": {"1": 29, "2": 29, "3": 19, "4": 4, "5": 3, "6": 2, "7 to 48": 14}, "modes_that_carry_the_most_heat": [{"branch": 2, "at": "q = (0, 1/9, 0)", "equivalent_wavevectors": 2, "frequency_cm-1": 24, "speed_km_per_s": 3.6, "lifetime_ps": 100, "percent_of_heat": 2.8}, {"branch": 2, "at": "q = (0, 1/9, 1/5)", "equivalent_wavevectors": 4, "frequency_cm-1": 42, "speed_km_per_s": 3.6, "lifetime_ps": 39, "percent_of_heat": 2.2}, {"branch": 2, "at": "q = (0, 0, 1/5)", "equivalent_wavevectors": 2, "frequency_cm-1": 37, "speed_km_per_s": 3.9, "lifetime_ps": 53, "percent_of_heat": 2.2}, {"branch": 1, "at": "q = (1/9, 1/9, −1/5)", "equivalent_wavevectors": 4, "frequency_cm-1": 31, "speed_km_per_s": 3.5, "lifetime_ps": 42, "percent_of_heat": 2.2}, {"branch": 1, "at": "q = (0, 0, 1/5)", "equivalent_wavevectors": 2, "frequency_cm-1": 35, "speed_km_per_s": 3.7, "lifetime_ps": 58, "percent_of_heat": 2.2}, {"branch": 1, "at": "q = (1/9, 1/9, 0)", "equivalent_wavevectors": 4, "frequency_cm-1": 32, "speed_km_per_s": 3.4, "lifetime_ps": 42, "percent_of_heat": 2.1}, {"branch": 1, "at": "q = (1/9, 0, −1/5)", "equivalent_wavevectors": 2, "frequency_cm-1": 25, "speed_km_per_s": 3.2, "lifetime_ps": 79, "percent_of_heat": 2.0}, {"branch": 3, "at": "q = (0, 1/9, 0)", "equivalent_wavevectors": 2, "frequency_cm-1": 39, "speed_km_per_s": 5.7, "lifetime_ps": 31, "percent_of_heat": 2.0}], "heat_capacity_weighted_anharmonic_linewidth_percent_of_frequency": 1.8, "cubic_forces_at_classical_thermal_displacements_percent_of_harmonic": 17, "four_phonon_percent_of_heat_carrying_phonons_scattering": 8, "tunnelling_percent_of_conductivity": 6}, "structure": {"cell": {"a": 5.33, "b": 5.625, "c": 8.89, "beta": 126.78}, "sites": [["Na", "2a", 0, 0.1731, 0], ["Na", "2a", 0.2534, 0.3204, 0.7554], ["Mg", "2a", 0.7367, 0.3165, 0.2499], ["Ge", "2a", 0.4853, 0.1833, 0.5027], ["O", "2a", 0.1305, 0.2072, 0.4749], ["O", "2a", 0.4243, 0.2938, 0.2982], ["O", "2a", 0.5942, 0.1187, 0.031], ["O", "2a", 0.7715, 0.3477, 0.704]], "relaxed_in": "r²SCAN", "starting_structure": "a calculated one from the Materials Cloud three-dimensional crystals database, as copied in the data set Massive Atomic Diversity"}, "ground_state": {"method": "r²SCAN", "program": "dft", "energy_above_hull_meV_per_atom": 0, "magnetic_order": "none"}, "notes_on_the_results": {"notes": ["The direction of the lowest principal value lies along b.", "The conductivity would be 8% higher without four-phonon scattering, and unchanged in the relaxation-time approximation.", "Our own correction for the longest sound waves, which phono3py's mesh samples poorly, gives 15% of the conductivity.", "The grains' walls are taken to scatter every phonon. The conductivity in grains includes 0.44 W/(m K) of tunnelling, which was calculated again with the walls' scattering added to the modes' widths. The values by axis within one grain include tunnelling.", "Tunnelling isn't calculated again for the mean values without four-phonon scattering and with one isotope of each element, but is held at 0.43 W/(m K).", "By the fitted force constants, the lowest optical mode at Γ is 110 cm⁻¹, with 38% of its kinetic energy on O (19% on O2 and 15% on O4), 36% on Ge and 24% on Na (23% on Na1); and the lowest mode of the waves that double the cell, at q = (1/2, 0, 0), is 72 cm⁻¹, with 46% of its kinetic energy on O (18% on O3 and 13% on O2) and 43% on Na (25% on Na1 and 18% on Na2). A mode can be low because its atoms are heavy, so these shares needn't show which atom is held most loosely.", "A separate calculation of its harmonic spectrum, by frozen waves, found no imaginary mode at its own wavevectors."]}, "run_times": {"this_property": ["Drawing of randomly displaced supercells: 2 s on 4 vCPUs (AMD EPYC).", "r²SCAN single point, 90 runs: from 7 s (80 atoms, 4 k-points) to 15 s (80 atoms, 6 k-points) on 16 vCPUs (AMD EPYC), summing to 14 min.", "r²SCAN single point, 56 runs: from 9 s (48 atoms, 4 k-points) to 20 s (48 atoms, 2×2×2 k-mesh) on 4 vCPUs (AMD EPYC), summing to 14 min.", "r²SCAN DFPT permittivity and Born charges with their ground state (16 atoms, 48 k-points, further k-points of its own for the field's response): 17 s on 16 vCPUs (AMD EPYC).", "phono3py and FourPhonon, phonon Boltzmann transport with three-phonon scattering and randomly sampled four-phonon processes, after a fit of force constants to given forces (16 atoms, 405 three-phonon q-points): 8.8 min on 16 vCPUs (AMD EPYC).", "Together these used 7.2 vCPU-hours."]}}